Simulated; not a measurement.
{"formula": "Li3Sr2PaSe6", "space_group": "C2/m", "property": "relaxed structure and formation energy", "method": {"name": "r²SCAN+rVV10", "program": "dft", "known_error": "On compounds of Pa to Cm in our tests, with or without rVV10, it missed over 50 measured formation enthalpies by 0.07 to 0.08 eV per atom and 147 volumes by 2.2% on average. Its competing phases and elements may have used any of our builds. Put on one zero, their energies agreed within 0.13 meV per atom in nine of ten, but about one magnetic run in fifty ended in another state."}, "notes": ["A learned potential took the relaxation's first steps, and DFT finished it. No distortion of lower symmetry was looked for, except any that an order of spins or orbitals brings, so the crystal may be unstable against one.", "The values with spin–orbit coupling rest on a further run, with no atom moved. All the others leave it out. With Pa to Cm we haven't tested the coupling's effect on the formation energy against measurement, and it can differ much between functionals and between programs.", "The hull is built from a list of measured and predicted phases of these elements, in the same method. Most of those were relaxed by a learned potential and then loosely by DFT, which in a few left the potential's cell as it was.", "In our tests the cohesive energies of Th to Cm missed by up to 1 eV per atom.", "A label such as Li1 counts that element's sites, in the structure's order.", "The formation energy is relative to bcc Li, fcc Sr (ferromagnetic in r²SCAN+rVV10, unlike the real metal; the moments lower that metal by about 8 meV per Sr atom), tetragonal Pa and trigonal Se.", "Our list of phases has no other structure of this formula, so none was compared.", "Few compounds of Pa have been made, so a missing competing phase is likelier than usual.", "Protactinium has no stable isotope, so this crystal is radioactive.", "The gap in r²SCAN+rVV10 is typically 20 to 30% too narrow, by our tests.", "With spin–orbit coupling a gap in r²SCAN+rVV10 is usually too narrow, so it needn't be nearer the real one than the gap without."], "structure": {"cell": {"a": 7.309, "b": 12.975, "c": 6.817, "beta": 109.74}, "sites": [["Li", "2a", 0, 0, 0], ["Li", "4g", 0, 0.3631, 0], ["Sr", "4h", 0, 0.1706, 0.5], ["Pa", "2d", 0, 0.5, 0.5], ["Se", "4i", 0.2655, 0, 0.7475], ["Se", "8j", 0.2326, 0.3497, 0.7608]], "relaxed_in": "r²SCAN+rVV10", "before_relaxation": {"source": "a calculated one from the Alexandria database", "space_group": "C2/m", "cell": {"a": 7.348, "b": 13.243, "c": 6.851, "beta": 108.52}, "sites": [["Li", "2a", 0, 0, 0], ["Li", "4g", 0, 0.3732, 0], ["Sr", "4h", 0, 0.1717, 0.5], ["Pa", "2d", 0, 0.5, 0.5], ["Se", "4i", 0.2586, 0, 0.7455], ["Se", "8j", 0.2258, 0.3517, 0.7576]]}}, "values": {"formation_energy_eV_per_atom": -1.779, "energy_above_hull_meV_per_atom": 21, "cohesive_energy_eV_per_atom": 4.43, "band_gap_eV": 1.83, "gap_is_direct": true, "least_direct_gap_eV": 1.83, "density_g_per_cm3": 4.92, "volume_Å3_per_atom": 25.36, "magnetic_order": "none", "formation_energy_with_spin_orbit_eV_per_atom": -1.785, "band_gap_with_spin_orbit_eV": 1.73, "least_direct_gap_with_spin_orbit_eV": 1.73, "dimensions_of_bonding": 3, "is_polar": false, "nearest_neighbours_Å": {"Li–Se": 2.66, "Pa–Se": 2.78, "Sr–Se": 3.05}, "neighbours": {"Li1": "6 Se (4 at 2.85 and 2 at 3.00 Å) [LiSe₆ octahedron, angles 83 to 97°]", "Li2": "4 Se (2 at 2.66 and 2 at 2.73 Å) [LiSe₄, with angles of 92, 93, 96 and 173°]", "Sr": "6 Se (2 at 3.05 and 4 at 3.07 Å) [SrSe₆ octahedron, angles 81 to 96°]", "Pa": "6 Se (2 at 2.78 and 4 at 2.79 Å) [PaSe₆ octahedron]", "Se1": "3 Li (2 at 2.66 and 1 at 3.00 Å), 1 Pa at 2.78 Å and 2 Sr at 3.05 Å", "Se2": "2 Li at 2.73 and 2.85 Å, 1 Pa at 2.79 Å and 2 Sr at 3.07 Å"}, "shortest_distances_of_other_pairs_Å": {"Li–Li": 3.55, "Li–Pa": 3.84}, "lowest_mixture_of_other_formulas": [{"formula": "Li3PaSe4", "space_group": "P2/c", "share_of_atoms": 0.667, "formation_energy_eV_per_atom": -1.506, "structure_is_from": "Alexandria"}, {"formula": "SrSe", "space_group": "Fm-3m", "share_of_atoms": 0.333, "formation_energy_eV_per_atom": -2.388, "structure_is_from": "the Materials Project"}], "energy_above_that_mixture_meV_per_atom": 21}, "notes_on_the_results": {"notes": ["Through its 6 Se, Li1 shares edges with 4 Li, 4 Sr and 2 Pa, and corners with 4 Sr and 2 Pa. Through its 4 Se, Li2 shares edges with 3 Li and 2 Pa, and corners with 8 Sr. Through its 6 Se, Sr shares edges with 2 Li, 3 Sr and 3 Pa, and corners with 10 Li. Through its 6 Se, Pa shares edges with 6 Li and 6 Sr, and corners with 2 Li.", "No moments survive from a start with parallel spins.", "The band gap is direct, at the zone-boundary point k = (0, 1, 0.5). Here k is in the reciprocal axes of the conventional cell."]}, "run_times": {"relaxation_and_ground_state": ["The learned potential PET-MAD, first guess at the structure, which DFT may not use (12 atoms): 10 s on 4 vCPUs (AMD EPYC).", "r²SCAN+rVV10 single point, 2 runs (12 atoms): 10 s (3×3×3 k-mesh) and 20 s (36 k-points, spin-polarised) on 4 vCPUs (Intel Xeon).", "r²SCAN+rVV10 single point (12 atoms, 135 k-points): 16 s on 16 vCPUs (Intel Xeon).", "r²SCAN+rVV10 relaxation (12 atoms, 36 k-points, 4 steps): 7 s on 16 vCPUs (Intel Xeon).", "r²SCAN+rVV10 single point with band energies (12 atoms, 36 k-points, bands at 80 k-points): 14 s on 16 vCPUs (Intel Xeon).", "r²SCAN+rVV10 single point with band energies (12 atoms, 36 k-points, bands at 13 k-points): 25 s on 4 vCPUs (Intel Xeon).", "r²SCAN+rVV10+SOC single point with band energies, 2 runs (12 atoms, 3×3×3 k-mesh): 7 s (bands at 10 k-points) and 13 s (with a search for the band edges over many further k-points) on 16 vCPUs.", "Together these used 20 vCPU-minutes."]}}